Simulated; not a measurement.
{"formula": "Ag6GeO4(SeO4)", "space_group": "I4_1/amd", "property": "optical response and colour of a metal", "method": {"name": "r²SCAN", "program": "dft", "known_error": "In our tests on 21 metals, its reflectance near 633 nm missed the measured one by 4 percentage points in the median, but by 19 to 28 in copper, TiN and AuAl₂, and in an earlier test by 38 in VN."}, "notes": ["The spectrum is that of independent particles, without local fields or spin–orbit coupling. The free electrons' damping isn't calculated, but taken as 0.1 eV. The transitions between bands are smeared by 0.1 eV, and their lifetimes, which would smooth peaks and dips, are left out.", "A reflectance is a flat surface's at normal incidence, and the colour is that of its mirror reflection in daylight. They and ε are means over polarisations. The film is free-standing and has that mean ε, and the sunlight is AM1.5G. The sphere is far smaller than the wavelength, and a value for a range is a mean over photon energy.", "r²SCAN puts the filled d bands of Ag too high, so any transitions from them begin too low, in a true metal by some tenths of an eV.", "The remaining notes are on the crystal's structure and ground state.", "r²SCAN puts Cu's and Ag's filled d levels too high, so such a compound's gap is typically 0.8 to 1.5 eV too narrow, and can close."], "caution": "Some of these results are doubtful; see the notes after them.", "values": {"unscreened_plasma_energy_of_free_electrons_eV": null, "polarisation_of_plasmon_and_onset": "none, as they are those of the mean ε", "lowest_plasmon_eV": null, "interband_onset_eV": 1.24, "reflectance_percent": {"450 nm": 21, "550 nm": 20, "633 nm": 20, "650 nm": 19}, "permittivity_at_633_nm": {"ε1": 6.5, "ε2": 1.1}, "interband_ε2": {"0.5 eV": 0.01, "0.75 eV": 0.09, "1 eV": 0.26, "1.25 eV": 1.0, "1.5 eV": 1.5, "2 eV": 1.2, "3 eV": 2.4, "5 eV": 2.9}, "colour_CIELAB": {"L*": 52, "a*": -1, "b*": -1, "C*": 1}, "sunlight_absorbed_by_an_opaque_piece_percent": 81, "daylight_through_a_10_nm_film_percent": 77, "width_of_hyperbolic_range_eV": 0.0, "absorption_of_a_small_sphere_in_water_um2_per_um3": {"400 to 700 nm": 5.8, "700 to 1350 nm": 1.5}, "mean_interband_ε2_from_800_to_2500_nm": 0.6}, "structure": {"origin_choice": 2, "cell": {"a": 7.08, "c": 18.338}, "sites": [["Ag", "8e", 0, 0.25, 0.1104], ["Ag", "16f", 0.2047, 0, 0], ["Ge", "4a", 0, 0.75, 0.125], ["Se", "4b", 0, 0.25, 0.375], ["O", "16h", 0, 0.0455, 0.8201], ["O", "16h", 0, 0.0582, 0.4262]], "relaxed_in": "r²SCAN", "starting_structure": "a guess, made by putting other elements into another crystal's structure, and relaxing or resizing it with learned potentials"}, "ground_state": {"method": "r²SCAN", "program": "dft", "energy_above_hull_meV_per_atom": 0, "magnetic_order": "none"}, "notes_on_the_results": {"notes": ["In this method it is a semimetal, whose few free carriers depend on how the Fermi level is smeared. Their plasma energy comes out about 0.3 eV, which is too rough to count as a value, and the plasmon gets none either.", "Up to 8 eV, the mean ε₂ of the transitions between bands has local peaks of 1.7 at 1.4 eV, 4.0 at 4.1 eV, 2.9 at 5.6 eV and 3.8 at 7.6 eV. It first reaches 1 at 1.24 eV.", "Between 0.5 and 5 eV, a small sphere of it in water absorbs with its most prominent peak at 4.80 eV, where its cross-section for each volume is 33 μm² per μm³ and ε is 2.5 + 3.3i for the polarisation that absorbs most. The sphere's plasmon needs ε₁ near −3.5 and a small ε₂."]}, "run_times": {"this_property": ["r²SCAN single point with independent-particle optics (32 atoms, 147 k-points, 141 empty bands): 36 min on 16 vCPUs (AMD EPYC)."]}}